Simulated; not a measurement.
{"formula": "ZrO2", "space_group": "Pbca", "property": "point defect", "of": {"defect": "interstitial O"}, "method": {"name": "DD-RSH-CAM supercell at one k-point, with the atoms held where r²SCAN left them after a search in PBEsol, and corrected for its size", "program": "VASP 6.6.1, with our DFT code for the band gap and the permittivities, and pydefect 0.10.1 for the correction"}, "notes": ["Charges from +2 to −2 were calculated, in a supercell of 96 atoms whose images lie 10.5 Å apart. There, at one mean-value k-point, away from Γ, VASP relaxed 19 defect structures with PBEsol, and then, with r²SCAN, the best at each charge that the defect held. A relaxation stops, often at its first step in the second functional, once it is predicted to gain under 4 meV more in the first or 8 meV in the second, and that gain is counted. One that runs out of steps may have up to 50 meV left. The size correction (after Kumagai and Oba) uses a static permittivity of 22 to 28 by axis.", "VASP then ran DD-RSH-CAM on six of the defect's structures and on the perfect cell, with the atoms held. Those are the states that were stable in r²SCAN or might become so, and the hybrid hasn't tested any other charge. The valence-band top is the perfect cell's highest level, moved by r²SCAN's step from its k-point to the true top, and the gap of 6.3 eV is DD-RSH-CAM's by our DFT code. DD-RSH-CAM's share of exact exchange falls from 100% at short range to 20% at long range, which is the inverse of the crystal's electronic permittivity, and is half way between at 0.3 Å. Where a band edge is made of d levels whose shell isn't full, DD-RSH-CAM's gap can be far too wide: by 1 to 3 eV in the monoxides from MnO to NiO (Liu et al., 2020, J. Phys.: Condens. Matter 32, 015502). In our tests it is 0.7 eV too wide in TiO₂, whose shell is empty, and in LiCoO₂, whose cobalt has no moment, it is 6.5 eV where HSE06 gives 4.2.", "Only its likeliest places were calculated, so a lower one may have been missed. Only the nearest neighbours are listed, so longer bonds may be left out.", "The remaining notes are on the crystal's structure and ground state.", "The gap in r²SCAN is typically 20 to 30% too narrow, by our tests."], "caution": "Some of these results are doubtful; see the notes after them.", "values": {"host_band_gap_eV": 6.29, "stable_charges": null, "transition_levels": [{"charges": "+2/0", "above_valence_band_eV": null, "below_conduction_band_eV": null}, {"charges": "0/-2", "above_valence_band_eV": 3.06, "below_conduction_band_eV": 3.24}]}, "structure": {"cell": {"a": 5.099, "b": 10.092, "c": 5.27}, "sites": [["Zr", "8c", 0.247, 0.1156, 0.0342], ["O", "8c", 0.0021, 0.0222, 0.7388], ["O", "8c", 0.1277, 0.7104, 0.3742]], "relaxed_in": "r²SCAN", "starting_structure": "a calculated one from the Materials Project"}, "ground_state": {"method": "r²SCAN", "program": "our DFT code", "energy_above_hull_meV_per_atom": 13, "magnetic_order": "none"}, "notes_on_the_results": {"notes": ["The study in r²SCAN has these doubts. At a charge of +2, but for the move of the valence-band top to HSE06's, holes are bound hardly more deeply than in the perfect crystal, if at all, and may lie on the host. So that charge isn't counted. Whether a charge more positive than 0 is stable isn't known, since that turns on an energy that this method can't give. The hybrid ran only on its structures, so a level beside a charge of +2 isn't settled here either.", "As the Fermi level rises through the gap, the defect's charge seems to go from +2 to 0, then −2. (+2/0) isn't settled, and came out 1.86 eV above the valence-band top and 4.43 eV below the conduction-band bottom. It takes more than one electron at once (negative U), and there the charge +1 lies 0.51 eV higher. (0/−2) lies 3.06 eV above the valence-band top and 3.24 eV below the conduction-band bottom. It takes more than one electron at once (negative U), and there the charge −1 lies 0.44 eV higher.", "Counting from the valence-band top, the study from r²SCAN's energies, in HSE06's gap of 5.4 eV, has (+2/0) at 1.05 eV; (0/−2) at 2.30 eV. That puts (+2/0) 4.33 eV and (0/−2) 3.08 eV below HSE06's conduction-band bottom. Not all of that study's levels are settled.", "At a charge of −2, it has 3 Zr at 2.08 Å and 5 O at 2.21 to 2.46 Å, and one O atom has moved 1.0 Å away from it. At a charge of 0, it has 1 O at 1.48 Å. At a charge of +2, it has 1 O at 1.48 Å, and one O atom has moved 1.2 Å away from it.", "At a charge of 0, DD-RSH-CAM leaves a force of 1.6 eV/Å, net of any in the perfect cell, on an atom, so that state might gain up to some tenths of an eV by relaxing.", "The remaining notes are on the crystal's structure and ground state.", "The crystal lies 13 meV per atom above another structure of this formula, a measured one (COD 2300296) in space group P2_1/c."], "on_the_method": {"known_error": "This sort of defect wasn't checked systematically, but donors' levels deeper than 0.1 eV were 0.4 eV from measured ones on average, and anion vacancies' 0.2 eV."}}, "run_times": {"this_property": ["Our DFT code, r²SCAN DFPT permittivity and Born charges with their ground state (24 atoms, 48 k-points, further k-points of its own for the field's response): 17 s on 16 vCPUs (AMD EPYC).", "Our DFT code, RPA@r²SCAN dielectric matrix at one q-point with its ground state (24 atoms, 4 k-points, 1,131 empty bands, 150 eV screening cutoff): 21 s on 16 vCPUs (AMD EPYC).", "Our DFT code, DD-RSH-CAM single point (24 atoms, 18 k-points): 45 s on 16 vCPUs (AMD EPYC).", "Our DFT code, DD-RSH-CAM's screened stand-in single point with band energies (24 atoms, 18 k-points, bands at 3 k-points): 81 s on 16 vCPUs (AMD EPYC).", "Our DFT code, r²SCAN single point (24 atoms, 48 k-points): 15 s on 4 vCPUs (AMD EPYC).", "Our DFT code, HSE06 single point with band energies (24 atoms, 18 k-points, bands at 3 k-points): 66 s on 16 vCPUs (AMD EPYC).", "Our DFT code, r²SCAN single point with band energies (24 atoms, 64 k-points, bands at 4 k-points): 18 s on 4 vCPUs (AMD EPYC).", "Our DFT code, r²SCAN DFPT Γ-point phonons, permittivity and Born charges with their ground state (24 atoms, 48 k-points, further k-points of its own for the field's response): 71 s on 16 vCPUs (AMD EPYC).", "pydefect, finite-size charge corrections, 29 runs: 2 to 3 s each on 4 vCPUs (AMD EPYC), summing to 64 s.", "Its runs, timed or not, include those on the perfect crystal, and the semilocal search for the defect's structures."]}}